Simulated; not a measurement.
{"formula": "Ag4ZrS4", "space_group": "I-42m", "property": "refractive index and optical absorption", "method": {"name": "r²SCAN by independent particles, moved to HSE06's gap, without excitons, local fields, phonons or spin–orbit coupling", "program": "dft", "known_error": "In our tests on 54 crystals with direct gaps over 1.2 eV, it missed the refractive index measured below the gap by 3% on average, while Abbe numbers were about a quarter too high, and absorption near the edge was often only half the measured."}, "notes": ["The onsets share the error of HSE06's gap. In our tests on nine compounds of Cu with an early transition metal, HSE06 was usually too wide, by 0.3 eV on average, and in two such oxides of Ag it was within 0.25.", "The remaining notes are on the crystal's structure and ground state.", "r²SCAN puts Cu's and Ag's filled d levels too high, so such a compound's gap is typically 0.6 to 1.1 eV too narrow, and can close."], "caution": "Some of these results are doubtful; see the notes after them.", "values": {"refractive_index_at_long_wavelengths": 2.49, "electronic_permittivity": 6.21, "refractive_index_at_589_nm": 2.67, "refractive_index_at_589_nm_by_polarisation": {"across c": 2.7, "along c": 2.63}, "birefringence_at_long_wavelengths": 0.067, "birefringence_at_589_nm": 0.07, "abbe_number": null, "onset_of_direct_absorption_at_1_per_μm_eV": 2.88, "onset_above_band_gap_eV": 0.63, "onset_of_direct_absorption_at_10_per_μm_eV": 3.58, "direct_absorption_at_589_nm_per_μm": 0, "efficiency_of_an_ideal_solar_cell_0.5_μm_thick_by_direct_absorption_percent": 4.5}, "structure": {"cell": {"a": 6.127, "c": 11.105}, "sites": [["Ag", "4c", 0, 0.5, 0], ["Ag", "4e", 0, 0, 0.2829], ["Zr", "2a", 0, 0, 0], ["S", "8i", 0.2294, 0.2294, 0.1262]], "relaxed_in": "r²SCAN", "starting_structure": "a calculated one from the Alexandria database"}, "ground_state": {"method": "r²SCAN", "program": "dft", "energy_above_hull_meV_per_atom": 51, "magnetic_order": "none"}, "notes_on_the_results": {"notes": ["Every transition is moved up by 0.72 eV, which makes the least direct gap 2.86 eV, as in HSE06. The band gap in HSE06 is 2.25 eV, and without phonons nothing is absorbed between the two.", "The transition across r²SCAN's least direct gap, at Γ, is weak: its Kane energy 2|p|²/m is 0.77 eV, as a mean over polarisations (0.00 across c and 2.3 along c). The first transition at that point whose mean Kane energy is 1 eV or more lies 0.05 eV higher.", "The polarisations' onsets lie close together: their spread, from where one reaches 1 per μm to where all do, is 0.05 eV.", "Up to 10 eV, the mean ε₂, smoothed, has peaks of 10 at 4.1 eV, 10 at 4.7 eV and 6.9 at 8.3 eV.", "The mean index rises by 0.1735 from 656 to 486 nm, for an Abbe number of 9.7, which doesn't count, since with phonons the crystal would absorb some of that light across its indirect gap.", "Sunlight (AM1.5G) offers 9.7 mA/cm² above the band gap of 2.25 eV, of which a film 500 nm thick on a mirror, with no reflection at its front, absorbs 2.5 by direct transitions. With only the radiative loss of a perfect absorber with that gap, a film's efficiency would be 4.5%. With so indirect a gap a real film also absorbs with a phonon's help, as silicon does, and could be far more efficient."]}, "run_times": {"this_property": ["HSE06 single point with band energies (9 atoms, 75 k-points, bands at 5 k-points): 44 s on 16 vCPUs (AMD EPYC).", "r²SCAN single point with independent-particle optics, 2 runs (9 atoms, 75 k-points): 14 s (1 k-point for the optics, 21 empty bands) and 1.8 min (45 empty bands) on 4 vCPUs (AMD EPYC).", "Together these used 20 vCPU-minutes."]}}